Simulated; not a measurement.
{"formula": "PtAs2", "space_group": "Pa-3", "property": "each d shell's own U and V, and the gap and moments with them", "method": {"name": "linear response for U and V, starting from the crystal as relaxed in r²SCAN", "program": "dft", "settings": {"element": "Pt"}, "run_in": "PBEsol+U+V", "as_run": ["The DFT code calculated U and V by linear response in PBEsol, without spin and with no atom moved, and repeated that until they were self-consistent."], "by_quantity": ["band gap: PBEsol with its own U and V"], "in_general": "U, the repulsion within a d shell, and V, that with the ligands' p shells, come from their occupations' response to shifted levels, self-consistently in PBEsol, on the ground state's structure and magnetic order. A U belongs to its functional and orbitals, here the 2+ ions'. Gaps missed measured ones by 0.7 eV on average. A 3d oxide's valence top can be falsely O p, as in LiCoO₂. The DFT code calculates the states, their responses and each U and V. Our own scripts take means, gaps and orbitals' shares from its outputs, and the middle of any V that it gives only as a range.", "caveats": ["U and V are calculated, but the orbitals on which they act were chosen here partly for giving gaps nearer to some measured ones, perhaps including this crystal's."]}, "notes": ["The DFT code calculated U and V by linear response in PBEsol, without spin and with no atom moved, and repeated that until they were self-consistent."], "values": {"mean_U_by_linear_response_in_eV": 5.89, "mean_V_to_the_ligands_by_linear_response_in_eV": 0.46, "band_gap_by_PBEsol+U+V_in_eV": 0, "largest_moment_of_an_atom_by_PBEsol+U+V_in_μB": 0, "d_share_of_the_valence-band_top_by_PBEsol+U+V_in_%": null}, "structure": {"cell": {"a": 6.009}, "sites": [["Pt", "4a", 0, 0, 0], ["As", "8c", 0.384, 0.384, 0.384]], "relaxed_in": "r²SCAN", "starting_structure": "a measured one from the Crystallography Open Database"}, "notes_on_the_results": {"notes": ["U: Pt 5.89 eV. V: Pt–As 0.46 eV at 2.51 Å.", "Raising the d levels of one Pt atom drives electrons out of its shell at 0.257 per eV with the potential held, and at 0.107 once the other electrons have responded. U is roughly the difference of those two rates' reciprocals.", "Occupations of the natural d orbitals, out of 1: Pt, 8.71 electrons, 0.95 × 3, 0.75 × 2 of each spin.", "Band gap: U and V give none, the same U alone gives none, and plain PBEsol gives 0.10 eV.", "Within 0.3 eV of the Fermi level the states are 74% As p and 12% Pt d. Here d is counted on the 2+ ions' orbitals.", "The run has no spin, as the ground state has no moments, so its U can't open a Mott gap."]}, "run_times": {"this_calculation": ["PBEsol+U+V self-consistent Hubbard parameters by DFPT with ground states and bands (12 atoms, 4×4×4 k-mesh, 4-point q-mesh): 3.7 min on 16 vCPUs (AMD EPYC)."]}}